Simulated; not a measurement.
{"formula": "Rb2PaBr2Cl4", "space_group": "I4/mmm", "property": "magnetic ordering temperature, exchange couplings and magnons", "method": {"name": "r²SCAN+rVV10 fit to collinear orders' energies, with a classical Monte Carlo", "program": "The DFT code and UppASD 6.0.2", "known_error": "Our tests had too few crystals with such spins to give its error."}, "notes": ["These values belong to the calculated collinear order, which may well not be the real one, and another order would have others.", "The couplings are from the energies of collinear orders, with the relaxed crystal held. 10 runs were made, in cells of up to 36 atoms. The k-meshes have 9 to 27 points.", "The Curie–Weiss temperature is much rougher than an ordering temperature, and can have the wrong sign where couplings compete.", "With the same couplings, quantum spins S would have mean-field and Curie–Weiss temperatures (S + 1)/S times as large as these classical ones.", "The remaining notes are on the crystal's structure and ground state.", "Few compounds of Pa have been made, so a missing competing phase is likelier than usual.", "A partly filled 5f shell has several states in r²SCAN, and a calculation can end in one that is up to 0.1 eV per atom above the lowest, with another gap and another ranking of the magnetic orders.", "r²SCAN puts the filled 5f levels of protactinium too high and the empty ones too low, so the real gap may be much wider than r²SCAN's, as it was by 1.5 to 2 eV in our tests of three dioxides.", "With spin–orbit coupling a gap in r²SCAN+rVV10 is usually too narrow, so it needn't be nearer the real one than the gap without.", "r²SCAN+rVV10 can choose the wrong magnetic order, or give one to a crystal that really has none."], "caution": "Some of these results are doubtful; see the notes after them.", "structure": {"cell": {"a": 7.378, "c": 10.771}, "sites": [["Rb", "4d", 0, 0.5, 0.25], ["Pa", "2a", 0, 0, 0], ["Br", "4e", 0, 0, 0.2602], ["Cl", "8h", 0.2516, 0.2516, 0]], "relaxed_in": "r²SCAN+rVV10", "starting_structure": "a calculated one from the Alexandria database"}, "values": {"curie_temperature_K": null}, "ground_state": {"method": "r²SCAN+rVV10", "program": "dft", "energy_above_hull_meV_per_atom": 10, "magnetic_order": "ferromagnetic", "kind_of_order_is_decided_in_this_method": false}, "notes_on_the_results": {"notes": ["Because of the f moments of Pa, none of the figures below is given as a value.", "They are fitted to E = −Σ J e·e over pairs of unit vectors, so a positive J favours parallel spins. There are 2 couplings, out to 7.5 Å, which take in those of longer bonds. The fit misses the energies by 0.00 meV per spin, where those energies span 0.20 meV per spin. The spins are Pa 1.0 μB, by the orders' net moments. Spin–orbit coupling is left out, and the functional describes the f moments of Pa badly, so what follows may be far from the truth. One of the orders lies 0.20 meV per spin below the calculated order.", "The chief couplings in meV, each with the first atom's number of such neighbours: Pa–Pa −0.01 (4 at 7.38 Å), −0.02 (8 at 7.50 Å).", "All of one atom's couplings add up to: Pa −0.25 meV.", "Cooled in UppASD, the model ends in another collinear order, 0.20 meV per spin below this order. In that state the Pa–Pa pairs at 7.50 Å that are parallel in this order have a mean cosine of −1.00.", "In a classical Monte Carlo (UppASD) the cooled state orders at 0.40 K, against 0.57 K in mean field. That state isn't the collinear order that was calculated. The Curie–Weiss temperature is −0.96 K for these classical spins.", "The remaining notes are on the crystal's structure and ground state.", "The ground state's moments on protactinium are the spins alone, without the orbital moments that spin–orbit coupling brings. The real moments on protactinium, and their order, may be quite different, or they may vanish.", "The magnetic order is undecided, since the lowest states are too close to rank with confidence. The spins lie 7.4 Å or more apart and hardly couple, so they would be paramagnetic at all but the lowest temperatures.", "The gap depends on the order: in r²SCAN+rVV10 and on the same k-points, another state, with opposed spins and no net moment, has a gap that is 0.08 eV wider."]}, "run_times": {"this_property": ["r²SCAN+rVV10 single point, 8 runs (spin-polarised): from 4 s (18 atoms, 3×3×3 k-mesh) to 26 s (36 atoms, 12 k-points) on 16 vCPUs, summing to 98 s.", "r²SCAN+rVV10 single point, 2 runs (18 atoms, 3×3×3 k-mesh, spin-polarised): 24 to 26 s each on 4 vCPUs (Intel Xeon).", "UppASD, classical Heisenberg Monte Carlo temperature scan with the model's ground state (1 spin and 6 couplings per cell, supercells of some thousands of spins): 20 s on 16 vCPUs (Intel Xeon).", "Together these used 35 vCPU-minutes."]}}